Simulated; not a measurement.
{"subject": "Segregation of Y to the coincidence interface of Cu(111) with Ta-terminated trigonal Ta2N(0001)", "series": ["Guests at the coincidence interface of Cu(111) with Ta-terminated trigonal Ta2N(0001), in which the guest changes", "Y at the interfaces of Cu (fcc), in which the other material or the faces that meet changes"], "method": "Plane-wave PAW r²SCAN, at a cutoff of 510 eV, with no spin–orbit coupling, zero-point energy or entropy. The periodic cell has 145 sites and one guest for every 0.72 nm² of the interface, 9.1 Å from its images. Its size is fixed, and its second interface, whose atoms are held, is 14.7 Å away across the Cu. The learned potential PET-MAD proposed forms at the interface from 25 starts. r²SCAN relaxed 7 of those forms, mostly the likeliest to be lowest. The perfect crystal, in a cell of 108 sites, was searched likewise. The starts had the guest both on sites and in holes, and an atom that it replaces goes to the perfect crystal. A guest beside a vacancy wasn't tried, and a large one may lie lower there. Nor was it tried on the sites of the Ta2N or inside that, where it may lie lower. Relaxations ran to 0.015 eV/Å, looser than the program's default, on 6 k-points with a Gaussian smearing of 0.25 eV. Each energy is a single point on 34 k-points, at a smearing of 0.15 eV, with a search for lower electronic states, extrapolated to no smearing. In those the program solves a few k-points and interpolates to the rest, which isn't its default, and the search's trials take a coarser mesh. The other cells' meshes are about as dense. The other methods are such single points on r²SCAN's lowest structures, scaled to their own volume of Cu: PBEsol (480 eV, lengths × 0.9964) and RPBE (480 eV, lengths × 1.0269). Neighbours are an element's atoms up to 1.25 times as far as its nearest. A Bader charge is left out where the program warned that the basins are ill-defined. A segregation energy is a form's energy less that of the guest's lowest form in the perfect crystal, so a negative one means that the interface binds it. Whether the guest would dissolve or precipitate isn't tested.", "known_errors": "In our tests on 6 cases at interfaces, twice the area moved the lowest segregation energy by 0.04 eV on average (8% of the mean size, and at most 0.11 eV), and the change in the work of separation by 0.07 eV on average (8% of the mean size, and at most 0.18 eV). Harder searches on other potentials found a form over 0.05 eV lower, in the bulk or at the interface, in none of 20 random cases, and on the faces in 4 of 20. None of those tests had a compound wire or SiO2. ", "lab_check": "Too few measurements could be compared to pass or fail our segregation energies at interfaces. Against the only one, a loosely measured enthalpy at Al's interface with Al₂O₃, r²SCAN bound the guest too weakly, by 57% of the measured size.", "clean_interface": {"method": "r²SCAN", "surface_cells_of_wire_and_partner": [13, 9], "angle_between_their_shortest_lattice_vectors_deg": 13.9, "wire_strain_percent": 0, "partner_principal_strains_percent": [-1.2, -1.2], "wire_thickness_A": 14.7, "partner_thickness_A": 9.8, "wire_atoms_in_a_full_layer": 13, "wire_atoms_added_at_the_interface": 0, "wires_outer_layers": [{"atoms": 13, "spacing_from_the_partners_first_layer_A": 2.23}], "pairs_across_the_interface": {"Cu-N": {"shortest_A": 3.5}, "Cu-Ta": {"shortest_A": 2.48, "within_3.62_A": {"pairs_per_nm2": 51.4, "mean_A": 2.85}}}, "work_of_separation_J_m2": 3.96, "work_of_parting_one_layer_within_the_wire_J_m2": 2.92, "found_by": "learned potentials' searches over translations and the number of the wire's atoms, with the lowest forms relaxed in r²SCAN. The orientation and termination were chosen, and the interface was kept sharp."}, "in_the_perfect_crystal": [{"form": "in place of Cu", "r²SCAN": {"site_without_the_guest": {"neighbours": "12 Cu at a mean 2.53 Å", "Voronoi_volume_A3": 11.4}, "guest_to_neighbours_A": {"Cu": [2.68, 2.68, 2.68, 2.68, 2.68, 2.68, 2.68, 2.68, 2.68, 2.68, 2.68, 2.68]}, "guest_Voronoi_volume_A3": 13.6, "largest_move_of_the_host_A": 0.15, "guest_Bader_charge_e": 1.51, "guest_Hirshfeld_moment_muB": 0.0}, "PBEsol": {"guest_Hirshfeld_moment_muB": 0.0}, "RPBE": {"guest_Hirshfeld_moment_muB": 0.0}}], "at_the_interface": [{"form": "in place of Cu, 3.2 Å from the plane", "such_places_per_nm2": 4.17, "r²SCAN": {"site_without_the_guest": {"neighbours": "12 Cu at a mean 2.55 Å", "Voronoi_volume_A3": 11.7}, "guest_to_neighbours_A": {"Cu": [2.57, 2.64, 2.68, 2.69, 2.69, 2.71, 2.72, 2.72, 2.75, 2.77, 2.81, 2.89]}, "guest_Voronoi_volume_A3": 14.1, "largest_move_of_the_host_A": 0.4, "guest_Bader_charge_e": 1.54, "guest_Hirshfeld_moment_muB": 0.0, "segregation_energy_eV": -0.29}, "PBEsol": {"guest_Hirshfeld_moment_muB": 0.0}, "RPBE": {"guest_Hirshfeld_moment_muB": 0.0}}, {"form": "in place of Cu, 3.1 Å from the plane", "such_places_per_nm2": 1.39, "r²SCAN": {"site_without_the_guest": {"neighbours": "12 Cu at a mean 2.55 Å", "Voronoi_volume_A3": 11.8}, "guest_to_neighbours_A": {"Cu": [2.66, 2.67, 2.67, 2.7, 2.7, 2.7, 2.72, 2.72, 2.72, 2.72, 2.73, 2.73]}, "guest_Voronoi_volume_A3": 13.9, "largest_move_of_the_host_A": 0.17, "guest_Bader_charge_e": 1.53, "guest_Hirshfeld_moment_muB": 0.0, "segregation_energy_eV": -0.26}}, {"form": "in place of Cu, 3.1 Å from the plane", "such_places_per_nm2": 4.17, "r²SCAN": {"site_without_the_guest": {"neighbours": "12 Cu at a mean 2.55 Å", "Voronoi_volume_A3": 11.7}, "guest_to_neighbours_A": {"Cu": [2.62, 2.65, 2.65, 2.67, 2.67, 2.68, 2.72, 2.72, 2.73, 2.75, 2.75, 2.85, 3.17]}, "guest_Voronoi_volume_A3": 13.9, "largest_move_of_the_host_A": 0.2, "guest_Bader_charge_e": 1.52, "guest_Hirshfeld_moment_muB": 0.0, "segregation_energy_eV": -0.21}}, {"form": "in place of Cu, 3.2 Å from the plane", "such_places_per_nm2": 4.17, "r²SCAN": {"site_without_the_guest": {"neighbours": "12 Cu at a mean 2.53 Å", "Voronoi_volume_A3": 11.4}, "guest_to_neighbours_A": {"Cu": [2.62, 2.63, 2.65, 2.66, 2.66, 2.67, 2.69, 2.69, 2.72, 2.73, 2.74, 2.78]}, "guest_Voronoi_volume_A3": 13.7, "largest_move_of_the_host_A": 0.25, "guest_Bader_charge_e": 1.5, "guest_Hirshfeld_moment_muB": 0.0, "segregation_energy_eV": -0.13}}, {"form": "in place of Cu, 3.3 Å from the plane", "such_places_per_nm2": 4.17, "r²SCAN": {"site_without_the_guest": {"neighbours": "12 Cu at a mean 2.52 Å", "Voronoi_volume_A3": 11.3}, "guest_to_neighbours_A": {"Cu": [2.63, 2.65, 2.66, 2.66, 2.67, 2.67, 2.68, 2.69, 2.69, 2.7, 2.7, 2.77]}, "guest_Voronoi_volume_A3": 13.6, "largest_move_of_the_host_A": 0.5, "guest_Bader_charge_e": 1.5, "guest_Hirshfeld_moment_muB": 0.0, "segregation_energy_eV": 0.15}}, {"form": "in place of Cu, 1.1 Å from the plane (the roomiest site)", "such_places_per_nm2": 4.17, "r²SCAN": {"site_without_the_guest": {"neighbours": "9 Cu at a mean 2.56 Å and 2 Ta at a mean 2.74 Å", "Voronoi_volume_A3": 12.6}, "guest_to_neighbours_A": {"Cu": [2.61, 2.62, 2.63, 2.63, 2.64, 2.64, 2.65, 2.78, 2.92, 3.09], "Ta": [2.87, 3.15, 3.42]}, "guest_Voronoi_volume_A3": 14.8, "largest_move_of_the_host_A": 0.28, "guest_Bader_charge_e": 1.44, "guest_Hirshfeld_moment_muB": 0.0, "segregation_energy_eV": 0.24}}, {"form": "in place of Cu, 1.5 Å from the plane (the tightest site)", "such_places_per_nm2": 1.39, "r²SCAN": {"site_without_the_guest": {"neighbours": "9 Cu at a mean 2.44 Å and 1 Ta at a mean 2.48 Å", "Voronoi_volume_A3": 11.2}, "guest_off_that_site_A": 0.32, "guest_to_neighbours_A": {"Cu": [2.64, 2.64, 2.65, 2.65, 2.65, 2.65, 2.73, 2.73, 2.73], "Ta": [2.7]}, "guest_Voronoi_volume_A3": 15.3, "largest_move_of_the_host_A": 0.54, "guest_Bader_charge_e": 1.43, "guest_Hirshfeld_moment_muB": 0.0, "segregation_energy_eV": 0.63}}], "lowest_form": {"segregation_energy_eV": {"r²SCAN": -0.29, "PBEsol": -0.31, "RPBE": -0.48}, "agreement": "The methods agree on the sign. In r²SCAN, PBEsol and RPBE the interface binds the guest. They span 0.19 eV, or 40% of the largest."}, "cohesion": {"method": "The cell is parted between its two materials by 13 Å of vacuum, with a dipole correction, and relaxed. The change in the work of separation is the guest's energy on the faces less that in its lowest form at the interface (Rice and Wang's measure), so a positive one strengthens it and a negative one embrittles it. This is ideal brittle parting, with no plasticity, and it matters only as far as the guest gathers there. r²SCAN relaxed 4 of the potential's forms on the faces. The two materials stay joined at the cell's second interface.", "lab_check": "This sort missed its lab check, of the sign of a guest's effect on adhesion. With the guest in the lowest form that counted on either face, r²SCAN (in some cases r²SCAN+rVV10) had the right sign in 12 of 13 cases where it lowers a measured adhesion, and in 6 of 11 where it raises one (3 of 11 before we found values on oxides' faces unsound, and stopped counting them). With the guest kept on the wire's face those were 9 of 13 and 9 of 11. Most of the measurements are loose, and a bare face can be far more reactive than a real one.", "doubts": ["Some of these results are doubtful; see the notes after them."], "with_the_guest_on_the_face_of_the_wire": {"form": "in place of Cu, 0.9 Å beyond the outermost plane of the face of Cu", "r²SCAN": {"site_without_the_guest": {"neighbours": "9 Cu at a mean 2.52 Å"}, "guest_off_that_site_A": 0.9, "guest_to_neighbours_A": {"Cu": [2.76, 2.76, 2.76, 2.77, 2.77, 2.77, 3.23, 3.23, 3.23]}, "largest_move_of_the_host_A": 0.09, "guest_Bader_charge_e": 1.62, "guest_Hirshfeld_moment_muB": 0.0, "change_in_work_function_eV": -1.02, "segregation_energy_eV": -1.69}, "PBEsol": {"guest_Hirshfeld_moment_muB": 0.0}, "RPBE": {"guest_Hirshfeld_moment_muB": 0.0}, "change_in_work_of_separation_eV_per_guest": {"r²SCAN": -1.4, "PBEsol": -1.3, "RPBE": -0.62}, "at_this_coverage": {"r²SCAN": {"J_m2": -0.31, "percent_of_the_clean_work": -7.9}}, "agreement": "The methods agree on the sign. In r²SCAN, PBEsol and RPBE it lowers the work of this parting, which isn't the easiest. They span 0.78 eV, or 56% of the largest."}, "with_the_guest_on_the_face_of_the_other_material": {"form": "added, 2.4 Å beyond the outermost plane of the face of Ta2N", "r²SCAN": {"guest_to_neighbours_A": {"Ta": [2.99, 2.99, 2.99], "N": [4.09, 4.09, 4.09]}, "largest_move_of_the_host_A": 0.03, "guest_Hirshfeld_moment_muB": 0.74, "change_in_work_function_eV": -2.1, "segregation_energy_eV": -1.69}, "PBEsol": {"guest_Hirshfeld_moment_muB": 0.3}, "RPBE": {"guest_Hirshfeld_moment_muB": 0.61}, "change_in_work_of_separation_eV_per_guest": {"r²SCAN": -1.4, "PBEsol": -1.09}, "at_this_coverage": {"r²SCAN": {"J_m2": -0.31, "percent_of_the_clean_work": -7.9}}}, "notes_on_the_results": {"doubts": ["The clean Cu parts more easily within itself, so this isn't where the joint would break, and its own atoms may also gain by staying on the other face."]}}, "structure": {"about": "The lowest form at the interface, relaxed in r²SCAN, in Å, from the guest outwards. The interface is normal to z.", "cell": [[8.849, 2.19, 0.0], [-6.321, 6.569, 0.0], [0.0, 0.0, 24.458]], "atoms": "Y 0.00 0.00 0.00; Cu -0.20 1.00 2.36; Cu -1.34 -2.27 -0.12; Cu 2.67 0.10 -0.03; Cu 1.43 -2.27 0.01; Cu 1.26 2.37 -0.09; Cu 0.00 -1.45 -2.29; Cu -1.33 2.35 -0.28; Cu -2.71 -0.01 -0.27; Cu 1.32 0.83 -2.27; Cu -1.31 0.82 -2.30; Cu 1.49 -0.95 2.18; Cu -1.82 -0.88 2.07; Cu -2.49 1.43 1.61; Cu -0.13 -2.68 2.02; Cu 2.24 1.47 2.06; Cu 2.50 -1.36 -2.12; Cu -2.51 -1.42 -2.22; Cu 0.01 2.98 -2.22; Cu -0.86 3.29 2.00; Ta -0.38 -0.69 4.26; Cu 1.25 -3.57 -2.21; Cu 3.87 -2.05 -0.09; Cu -3.77 2.22 -0.25; Cu -1.27 -3.61 -2.21; Cu 3.89 -0.51 2.11; Cu 3.82 0.81 -2.15; Cu 2.53 3.00 -2.21; Cu -3.82 0.80 -2.27; Cu 1.27 -0.65 -4.28; Cu -1.26 -0.66 -4.29; Cu 1.51 3.72 2.07; Cu 0.01 1.53 -4.29; Cu -2.56 3.04 -2.26; Cu 3.07 -2.84 2.05; Cu -4.18 -0.34 2.05; Ta 0.48 2.32 4.33; Ta 2.54 0.08 4.30; Ta -2.49 1.53 4.13; Cu 5.10 0.08 -0.01; Cu -5.16 0.15 -0.10; Cu 0.00 -2.87 -4.30; Cu -2.55 1.55 -4.30; Cu 2.57 1.53 -4.30; Ta 1.68 -2.84 4.24; Ta -3.38 -1.43 4.26; Cu -4.92 1.99 1.99; Cu 5.06 -1.38 -2.17; N -0.84 1.05 5.54; Cu 2.51 -2.83 -4.26; Ta -1.25 -3.57 4.27; Cu -2.53 -2.86 -4.26; Cu 3.79 -0.66 -4.24; Cu -3.79 -0.67 -4.27; Cu 1.27 3.70 -4.27; Cu -1.27 3.73 -4.26; N 1.28 -1.15 5.58; N -1.67 -1.87 5.56; N 2.14 1.78 5.59; Cu 0.00 0.07 -6.35; Ta 4.62 -2.10 4.23; Cu 6.22 -0.93 2.07; N -3.76 0.33 5.51; Cu 6.32 -2.16 -0.10; Cu -6.30 2.31 -0.11; Cu -1.26 -2.11 -6.30; Cu -5.05 1.53 -4.28; Cu 1.29 -2.11 -6.33; Cu -2.53 0.09 -6.32; Cu -1.27 2.25 -6.32; Cu 1.27 2.24 -6.34; N -0.01 4.00 5.56; Cu 2.54 0.07 -6.37; Ta 0.85 0.56 6.83; Ta -5.47 0.78 4.23; N 4.22 -0.42 5.58; N -2.93 3.22 5.52; Ta -2.10 -0.16 6.81; Ta 0.01 -2.36 6.83; Ta -1.26 2.75 6.81; Ta 2.96 -1.63 6.83; Cu 3.80 -2.11 -6.33; Cu -3.77 2.27 -6.33; Ta 1.70 3.49 6.83; Ta 3.81 1.30 6.83; Cu 5.05 0.08 -6.32; Cu -5.04 0.08 -6.36; Ta -4.20 2.02 6.80; N -5.88 2.50 5.54; Cu 0.05 -1.44 -8.38; Cu -1.26 0.80 -8.42; Cu 1.24 0.76 -8.45; Cu -2.50 -1.32 -8.33; Cu -0.06 2.98 -8.33; Cu 2.60 -1.40 -8.45; Cu -1.25 -3.58 -8.25; Ta 5.91 -0.90 6.83; Cu 6.31 -2.13 -6.29; Cu 1.32 -3.63 -8.33; Cu -6.30 2.24 -6.31; Ta -0.41 -0.66 9.17; Cu 2.48 2.98 -8.38; Cu -3.78 0.82 -8.42; Cu -2.50 2.99 -8.41; Cu 3.79 0.86 -8.45; Ta 0.44 2.26 9.17; Ta 2.54 0.07 9.16; Ta -2.51 1.53 9.16; Ta 1.70 -2.86 9.17; Ta -3.35 -1.39 9.17; Cu 5.09 -1.33 -8.37; Ta -1.25 -3.58 9.20; Ta 4.66 -2.12 9.18; N -0.82 1.04 10.43; Cu -1.00 -0.67 -10.46; N 1.28 -1.15 10.42; Cu -0.10 1.64 -10.51; Cu 1.40 -0.83 -10.55; Ta -5.46 0.81 9.17; Cu 0.07 -3.09 -10.30; N -1.68 -1.89 10.47; N 2.12 1.78 10.42; Cu -2.33 -2.68 -10.30; Cu 2.34 1.52 -10.55; Cu -2.51 1.53 -10.55; Cu 1.05 3.79 -10.30; N -3.78 0.32 10.43; Cu -3.63 -0.61 -10.51; N 0.04 3.96 10.47; Cu 2.51 -3.00 -10.51; Cu 3.90 -0.48 -10.55; N 4.24 -0.41 10.42; N -2.93 3.24 10.43; Cu -5.17 1.32 -10.46; Ta 0.87 0.56 11.73; Cu 4.96 -2.63 -10.46; Ta -2.10 -0.16 11.73; Ta 0.02 -2.30 11.78; Ta -1.25 2.73 11.73; Ta 2.96 -1.62 11.73; N -5.89 2.52 10.47; Ta 1.75 3.44 11.78; Ta 3.81 1.28 11.73; Ta -4.18 2.02 11.73; Ta 5.86 -0.93 11.78"}, "run_times": ["relaxations with the learned potential PET-MAD, which propose the guest's sites, 3 runs (108 to 145 atoms): 93 to 472 s each on 16 vCPUs (AMD EPYC, Intel Xeon).", "r²SCAN relaxation, 4 runs (108 to 109 atoms): 95 to 621 s each on 8 vCPUs (AMD EPYC, Intel Xeon).", "r²SCAN single point, with a search for lower electronic states, in the DFT code, 2 runs (108 to 145 atoms): 36 to 105 s each on one H200.", "r²SCAN single point, with a search for lower electronic states, in the DFT code, 2 runs (108 to 145 atoms): 552 to 1,679 s each on 16 vCPUs (AMD EPYC, Intel Xeon).", "PBEsol stresses of the perfect crystal, for its lattice, in the DFT code (1 atoms): 4 s on 16 vCPUs (AMD EPYC).", "PBEsol single point, with a search for lower electronic states, in the DFT code, 2 runs (108 to 145 atoms): 369 to 1,084 s each on 16 vCPUs (AMD EPYC).", "PBEsol single point, with a search for lower electronic states, in the DFT code, 2 runs (108 to 145 atoms): 22 to 41 s each on one H200.", "RPBE stresses of the perfect crystal, for its lattice, in the DFT code (1 atoms): 5 s on 16 vCPUs (AMD EPYC).", "RPBE single point, with a search for lower electronic states, in the DFT code, 2 runs (108 to 145 atoms): 434 to 978 s each on 16 vCPUs (AMD EPYC, Intel Xeon).", "RPBE single point, with a search for lower electronic states, in the DFT code, 5 runs (108 to 146 atoms): 30 to 56 s each on one H100.", "r²SCAN relaxation, in which at least one calculation stopped for want of memory: 472 s on 8 vCPUs (AMD EPYC).", "r²SCAN relaxation, 2 runs (145 atoms): 14 to 30 s each on one H200.", "r²SCAN relaxation, 10 runs (145 atoms): 280 to 839 s each on 16 vCPUs (AMD EPYC, AMD EPYC 9755, Intel Xeon, Intel Xeon 6975P-C).", "r²SCAN single point, with a search for lower electronic states, in the DFT code, 11 runs (145 to 146 atoms): 61 to 112 s each on one H100.", "PBEsol single point, with a search for lower electronic states, in the DFT code, 4 runs (145 to 146 atoms): 32 to 57 s each on one H100.", "r²SCAN relaxation, 7 runs (145 to 146 atoms): 17 to 49 s each on one H100.", "RPBE single point, with a search for lower electronic states, in the DFT code (145 atoms): 56 s on one H200."]}